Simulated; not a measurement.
{"formula": "BiAlSCl4", "space_group": "I-4", "property": "electric field gradients and quadrupole couplings", "method": {"name": "r²SCAN+rVV10", "program": "dft", "known_error": "In our tests on 74 crystals, 83 quadrupole couplings of various elements lay typically 10% from the measured ones, and within 25% four times in five, though small ones can be far off."}, "notes": ["The gradients are for atoms at rest. Vzz is the tensor's principal value of largest size. A coupling is the size of eQVzz/h, for the isotope's tabulated quadrupole moment Q (Stone, IAEA, INDC(NDS)-0833, 2021, and for Bi arXiv:2503.19488). A site's number counts its element's sites in the structure's order. The gradients are calculated with harder PAW data than usual, which can change the gradients at elements other than Bi by about a tenth.", "Spin–orbit coupling is left out, which can move the gradients at and beside Bi. In our tests it moved some heavy elements' by next to nothing, and Bi's in Bi₂Se₃ by over half.", "The remaining notes are on the crystal's structure and ground state.", "Without spin–orbit coupling, the gap in r²SCAN+rVV10 of a compound of Pb, Bi or Po can be far wider than the real one, as it is in PbTe and Bi₂Te₃.", "With spin–orbit coupling a gap in r²SCAN+rVV10 is usually too narrow, so it needn't be nearer the real one than the gap without."], "caution": "Some of these results are doubtful; see the notes after them.", "structure": {"cell": {"a": 11.78, "c": 11.016}, "sites": [["Bi", "8g", 0.0621, 0.1557, 0.1186], ["Al", "8g", 0.0712, 0.3036, 0.4649], ["S", "8g", 0.055, 0.141, 0.8741], ["Cl", "8g", 0.052, 0.1352, 0.3868], ["Cl", "8g", 0.0886, 0.6321, 0.5211], ["Cl", "8g", 0.106, 0.6537, 0.1809], ["Cl", "8g", 0.1807, 0.3027, 0.6213]], "relaxed_in": "r²SCAN+rVV10", "starting_structure": "a measured one from the Crystallography Open Database"}, "values": {"sites": {"Bi": {"Vzz_1e21_V_per_m2": -30.5, "asymmetry": 0.16, "Vzz_axis": "at 43° to its shortest bond (to S)", "isotope": "209Bi", "quadrupole_coupling_size_MHz": 311, "highest_NQR_line_MHz": 51.8}, "Al": {"Vzz_1e21_V_per_m2": -1.17, "asymmetry": 0.98, "isotope": "27Al", "quadrupole_coupling_size_MHz": 4.16, "highest_NQR_line_MHz": 1.1}, "S": {"Vzz_1e21_V_per_m2": -3.52, "asymmetry": 0.95, "isotope": "33S", "quadrupole_coupling_size_MHz": 5.9, "highest_NQR_line_MHz": 3.36}, "Cl1": {"Vzz_1e21_V_per_m2": 11.1, "asymmetry": 0.62, "isotope": "35Cl", "quadrupole_coupling_size_MHz": 21.8, "highest_NQR_line_MHz": 11.6}, "Cl2": {"Vzz_1e21_V_per_m2": 13.0, "asymmetry": 0.11, "isotope": "35Cl", "quadrupole_coupling_size_MHz": 25.7, "highest_NQR_line_MHz": 12.9}, "Cl3": {"Vzz_1e21_V_per_m2": 11.0, "asymmetry": 0.64, "isotope": "35Cl", "quadrupole_coupling_size_MHz": 21.7, "highest_NQR_line_MHz": 11.6}, "Cl4": {"Vzz_1e21_V_per_m2": 12.0, "asymmetry": 0.47, "isotope": "35Cl", "quadrupole_coupling_size_MHz": 23.7, "highest_NQR_line_MHz": 12.3}}}, "ground_state": {"method": "r²SCAN+rVV10", "program": "dft", "energy_above_hull_meV_per_atom": 6, "magnetic_order": "none"}, "notes_on_the_results": {"notes": ["By Löwdin's projections, Bi's p orbital along the axis of Vzz holds 0.76 electrons, and the two across it 0.64 each on average. These counts move charge from anions to cations, so they compare only between sites with like neighbours, and to about 0.03 electron. In our tests an imbalance of under 0.2 electron followed the gradient poorly.", "Where the asymmetry is near 1, Vzz's sign and axis say little."]}, "run_times": {"this_property": ["r²SCAN+rVV10 single point with electric field gradients (28 atoms, 4×4×4 k-mesh, 800 eV cutoff): 49 s on 16 vCPUs (AMD EPYC).", "r²SCAN+rVV10 single point (28 atoms, 4×4×4 k-mesh): 26 s on 16 vCPUs (AMD EPYC).", "Together these used 20 vCPU-minutes."]}}